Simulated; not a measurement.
{"material": "amorphous SiO₂/largely crystalline HfO₂ with an oxide layer of Mg, at 10.9×10¹⁴ cations/cm²", "family": "thinner and thicker dipole layers between amorphous silica and largely crystalline hafnia", "design": {"dopant": "Mg", "codopant": null, "share": 50, "cations": 12}, "added_cations_1e14_per_cm2": {"Mg": 10.88}, "method": "Learned potentials made this structure. NEP89 quenched the two films, and PET-MAD relaxed them, and then, with every mass set to 25 u, melted the middle of the stack at 5000 K, held it at 3200 K for 4.5 ps, cooled it to 1400 K in 9 ps and then to 100 K, and relaxed it. r²SCAN at 500 eV (PAW, Γ point, dipole correction) then relaxed it for up to 12 steps, towards 0.12 eV/Å. Atoms tagged 0 stayed where the potentials put them, and those tagged 2 moved as one body. The undoped stacks' and crystalline oxides' values were calculated beforehand in the DFT code, with the same PAW files. A threshold shift is the vacuum step of a blank, which is the same stack with a layer of HfO₂, less this stack's. The blank's layer has as many cations as this one. What HSE06 adds to the blank is taken from a blank with eight. No cell was tested for whether bonds still join the silica to the hafnia.", "check_against_measurements": "At this dose the method failed its check. With La, Al and Y, mean shifts from the blank were 0.37 V off, where predicting no shift gives 0.29, though the three came out in the measured order. From the stack with no layer, which wasn't the check's zero, they were 0.20 V off. The measured values were interpolated or scaled from other doses, and the other elements and quantities are unchecked at this one. Measured with Mg alone, in other stacks: −0.2 V (Ritzenthaler et al., ICICDT 2015) and −0.5 V (Sato et al., VLSI Symposium 2008), both at unknown doses.", "limits": "There is no silicon channel, gate metal or fixed charge, and the layer was put at the interface by hand. The potentials have no explicit long-range electrostatics. PET-MAD's energies favour large dipoles more than r²SCAN's do, so it probably exaggerates differences between layers. The slab's free faces can set its gap. The melt's height is fixed by an assumed volume for each oxide, which the added thickness mostly repeats.", "note": "This is one small glass. Its step scatters from glass to glass by 0.6 to 1.2 V, depending on the layer, so only the mean of many is a prediction. A state's shares are as the DFT code divides it among the atoms, and another division would give other shares.", "zero_of_the_shifts": "The blank only adds HfO₂ to HfO₂, which should shift nothing, yet its vacuum step lies 0.41 ± 0.05 V from that of the stack with no layer, for an unknown cause. So the zero of these shifts is unsure by about that much, and those from the blank were mostly more negative than the measured ones.", "threshold_shift_of_all_cells_V": {"mean": -0.498, "standard_error": 0.091, "cells": 128, "mean_from_the_stack_with_no_layer": -0.088}, "r2SCAN": {"vacuum_step_hafnia_less_silica_eV": -1.298, "slab_gap_eV": 3.719, "highest_filled_state_shares": {"Si": 0.0, "O": 0.93, "Hf": 0.0, "Mg": 0.06}, "lowest_empty_state_shares": {"Si": 0.0, "O": 0.39, "Hf": 0.6, "Mg": 0.0}, "threshold_shift_V": -0.929, "largest_force_left_eV_per_angstrom": 0.103, "dopants": {"Mg": {"effective_coordination_number": 4.2, "oxygen_bond_angstrom": 2.001, "share_of_its_oxygens_on_Si": 0.43, "share_of_its_oxygens_on_Hf": 0.53}}, "Si_O_Si_bridges": 42, "oxygens_on_one_Si": 12, "O_O_bonds": 0}, "structure_from_the_learned_potentials": {"cell_angstrom": [10.5, 10.5, 29.0], "elements": "Si O O O O O O Si O Si O O Si O Si Si O O O O O O O Si O Si Si Si O Si O O Si O Si O O O Si Si O O O O O O Si Si O O O O O O Si Si O O O O O Si Si O O O O Si O Si O Si O Hf Hf O Hf Hf Hf O O Hf Hf O O Hf Hf O Hf O O O O O O O Hf O Hf Hf O O O Hf O O O O O O Hf O O Hf O O O Hf O O O Hf O O O Hf O Hf O O O O O O O Hf Hf O Hf Hf O O O O Mg Mg O Mg O O O O Mg Mg O Mg O O Mg O O Mg O Mg Mg O Mg Mg", "tags": "000101010101000101100110101010011100000101101001111000110010110010111110122221212221221211212122211112212211221111111222222112211121212112212111111111111111111111111111", "positions_angstrom": [[4.192, 7.309, 6.413], [10.113, 2.678, 7.089], [5.676, 0.878, 5.291], [5.983, 5.772, 12.164], [7.445, 2.252, 6.797], [5.829, 9.116, 12.617], [2.158, 2.069, 6.568], [5.583, 9.898, 11.224], [2.629, 6.923, 6.186], [0.289, 0.497, 11.666], [1.363, 6.406, 8.514], [2.069, 7.393, 10.901], [7.486, 5.762, 8.748], [6.693, 7.176, 8.634], [5.198, 10.013, 6.11], [8.286, 0.308, 9.941], [8.448, 8.192, 6.547], [7.616, 5.143, 10.29], [1.688, 3.886, 13.876], [10.499, 6.681, 6.146], [5.989, 3.708, 5.423], [2.734, 2.639, 11.057], [8.616, 6.341, 12.414], [3.377, 1.341, 7.363], [0.443, 7.438, 13.041], [1.363, 6.176, 6.886], [8.114, 4.377, 14.739], [5.959, 2.256, 6.173], [7.075, 5.509, 15.281], [1.162, 3.162, 7.249], [6.44, 9.789, 7.131], [3.502, 5.152, 12.153], [0.857, 6.579, 10.096], [8.807, 8.832, 12.888], [8.837, 1.728, 7.394], [5.156, 6.067, 6.054], [8.263, 9.516, 8.95], [6.666, 4.734, 7.793], [5.213, 7.354, 9.251], [0.782, 4.509, 15.135], [4.788, 8.552, 5.507], [4.512, 0.683, 11.369], [4.741, 5.948, 9.914], [4.737, 2.256, 7.273], [6.813, 0.267, 10.622], [1.644, 3.34, 8.805], [6.424, 5.077, 6.199], [4.259, 2.258, 11.637], [7.939, 3.194, 15.854], [0.531, 1.444, 12.906], [9.255, 0.215, 11.214], [8.926, 6.031, 8.064], [8.643, 1.626, 9.001], [3.774, 10.405, 6.779], [4.805, 5.038, 11.241], [7.563, 5.26, 11.948], [4.245, 7.67, 8.011], [7.83, 5.786, 5.699], [5.123, 8.667, 10.225], [1.404, 4.589, 6.563], [10.042, 7.553, 10.56], [9.525, 7.655, 12.132], [8.938, 6.659, 6.554], [8.978, 0.225, 6.782], [0.604, 5.158, 10.745], [2.813, 1.052, 8.861], [7.743, 4.09, 13.112], [1.947, 2.062, 9.74], [0.716, 1.246, 10.272], [1.764, 8.195, 12.296], [1.209, 9.665, 11.879], [8.029, 9.513, 7.339], [4.37, 9.492, 20.025], [9.618, 1.528, 23.282], [4.37, 9.361, 22.181], [0.871, 7.922, 23.706], [6.118, 1.526, 23.283], [0.746, 2.947, 18.445], [9.618, 6.777, 23.281], [4.201, 1.408, 19.404], [2.62, 8.245, 21.889], [7.867, 9.364, 22.184], [2.619, 6.774, 23.278], [6.104, 6.973, 17.674], [0.865, 5.482, 23.648], [0.869, 4.111, 22.18], [9.661, 5.663, 19.571], [7.864, 5.484, 23.655], [2.499, 0.363, 19.532], [2.756, 3.773, 18.282], [7.87, 2.676, 23.708], [3.51, 6.389, 17.49], [6.119, 2.997, 21.893], [2.544, 9.215, 18.238], [7.87, 7.926, 23.709], [4.368, 7.923, 23.707], [7.867, 4.114, 22.182], [1.915, 1.251, 17.732], [7.913, 8.15, 17.461], [5.978, 0.293, 19.583], [7.838, 10.007, 20.101], [2.619, 2.994, 21.887], [4.366, 2.673, 23.707], [4.388, 8.22, 18.241], [7.864, 0.235, 23.657], [9.607, 0.275, 21.697], [6.13, 4.439, 17.971], [9.62, 7.208, 16.972], [0.871, 2.673, 23.706], [2.614, 0.27, 21.696], [2.824, 5.489, 19.374], [6.097, 9.524, 18.001], [4.503, 4.394, 20.101], [5.334, 5.533, 16.297], [9.38, 1.872, 18.352], [4.449, 6.835, 19.77], [6.598, 1.92, 18.586], [0.869, 9.361, 22.18], [9.617, 8.249, 21.893], [6.114, 0.274, 21.697], [0.865, 0.232, 23.65], [4.368, 4.112, 22.18], [2.615, 5.52, 21.695], [4.447, 3.712, 15.769], [0.947, 6.706, 19.109], [6.119, 6.774, 23.282], [6.113, 5.523, 21.695], [6.242, 5.782, 19.573], [0.732, 9.501, 19.961], [8.044, 6.906, 19.355], [4.369, 0.232, 23.652], [9.66, 4.394, 18.051], [6.12, 8.248, 21.893], [0.857, 1.586, 19.978], [9.606, 5.524, 21.696], [7.937, 3.235, 17.866], [9.659, 0.308, 19.618], [9.618, 2.999, 21.893], [2.619, 1.525, 23.28], [0.621, 8.353, 17.967], [4.368, 5.481, 23.651], [4.391, 6.275, 14.698], [7.869, 4.358, 19.986], [0.874, 4.342, 20.028], [4.839, 3.071, 18.761], [10.478, 7.305, 15.129], [7.424, 8.679, 15.667], [2.079, 1.872, 13.866], [4.061, 2.582, 13.201], [4.123, 8.836, 16.231], [2.961, 8.144, 13.348], [3.156, 1.211, 15.324], [2.56, 10.171, 16.356], [3.65, 4.524, 14.039], [0.981, 3.378, 16.28], [2.867, 7.4, 15.444], [1.254, 8.625, 16.048], [1.425, 5.96, 15.385], [4.807, 7.476, 13.156], [9.705, 4.847, 14.755], [5.18, 3.453, 10.975], [2.842, 2.688, 16.575], [6.291, 0.562, 14.741], [5.807, 9.77, 16.019], [7.376, 9.669, 13.847], [9.436, 9.497, 18.054], [4.978, 1.884, 14.794], [1.721, 4.296, 11.922]]}, "structure_after_r2SCAN": {"cell_angstrom": [10.5, 10.5, 29.0], "elements": "Si O O O O O O Si O Si O O Si O Si Si O O O O O O O Si O Si Si Si O Si O O Si O Si O O O Si Si O O O O O O Si Si O O O O O O Si Si O O O O O Si Si O O O O Si O Si O Si O Hf Hf O Hf Hf Hf O O Hf Hf O O Hf Hf O Hf O O O O O O O Hf O Hf Hf O O O Hf O O O O O O Hf O O Hf O O O Hf O O O Hf O O O Hf O Hf O O O O O O O Hf Hf O Hf Hf O O O O Mg Mg O Mg O O O O Mg Mg O Mg O O Mg O O Mg O Mg Mg O Mg Mg", "tags": "000101010101000101100110101010011100000101101001111000110010110010111110122221212221221211212122211112212211221111111222222112211121212112212111111111111111111111111111", "positions_angstrom": [[4.192, 7.309, 6.413], [10.113, 2.678, 7.089], [5.676, 0.878, 5.291], [6.031, 5.705, 12.089], [7.445, 2.252, 6.797], [5.944, 9.143, 12.577], [2.158, 2.069, 6.568], [5.605, 9.905, 11.196], [2.629, 6.923, 6.186], [0.282, 0.466, 11.656], [1.363, 6.406, 8.514], [2.104, 7.364, 10.824], [7.486, 5.762, 8.748], [6.693, 7.176, 8.634], [5.198, 10.013, 6.11], [8.284, 0.318, 9.927], [8.448, 8.192, 6.547], [7.668, 5.104, 10.242], [1.794, 3.851, 13.718], [10.499, 6.681, 6.146], [5.989, 3.708, 5.423], [2.741, 2.602, 11.043], [8.606, 6.395, 12.35], [3.377, 1.341, 7.363], [0.525, 7.384, 12.944], [1.363, 6.176, 6.886], [8.262, 4.364, 14.578], [5.959, 2.256, 6.173], [7.238, 5.518, 15.087], [1.162, 3.162, 7.249], [6.44, 9.789, 7.131], [3.547, 5.133, 12.038], [0.856, 6.575, 10.065], [8.978, 8.858, 12.843], [8.837, 1.728, 7.394], [5.156, 6.067, 6.054], [8.263, 9.516, 8.95], [6.666, 4.734, 7.793], [5.213, 7.354, 9.251], [0.907, 4.484, 14.971], [4.788, 8.552, 5.507], [4.503, 0.654, 11.324], [4.771, 5.921, 9.844], [4.737, 2.256, 7.273], [6.797, 0.298, 10.568], [1.644, 3.34, 8.805], [6.424, 5.077, 6.199], [4.304, 2.247, 11.532], [8.097, 3.187, 15.68], [0.551, 1.36, 12.925], [9.235, 0.236, 11.211], [8.926, 6.031, 8.064], [8.643, 1.626, 9.001], [3.774, 10.405, 6.779], [4.855, 4.995, 11.148], [7.624, 5.25, 11.878], [4.245, 7.67, 8.011], [7.83, 5.786, 5.699], [5.12, 8.638, 10.252], [1.404, 4.589, 6.563], [10.064, 7.571, 10.493], [9.593, 7.646, 12.071], [8.938, 6.659, 6.554], [8.978, 0.225, 6.782], [0.554, 5.167, 10.723], [2.813, 1.052, 8.861], [7.876, 4.049, 12.971], [1.928, 2.048, 9.731], [0.695, 1.251, 10.272], [1.82, 8.186, 12.204], [1.229, 9.637, 11.779], [8.029, 9.513, 7.339], [4.556, 9.534, 19.781], [9.808, 1.573, 23.018], [4.56, 9.406, 21.917], [1.061, 7.967, 23.442], [6.308, 1.571, 23.019], [0.9, 2.97, 18.231], [9.808, 6.822, 23.017], [4.375, 1.41, 19.031], [2.81, 8.29, 21.625], [8.057, 9.409, 21.92], [2.809, 6.819, 23.014], [6.278, 7.007, 17.452], [1.055, 5.527, 23.384], [1.059, 4.156, 21.916], [9.85, 5.721, 19.297], [8.054, 5.529, 23.391], [2.676, 0.391, 19.274], [2.916, 3.783, 18.06], [8.06, 2.721, 23.444], [3.687, 6.398, 17.27], [6.309, 3.042, 21.629], [2.732, 9.229, 18.007], [8.06, 7.97, 23.445], [4.558, 7.968, 23.443], [8.057, 4.159, 21.919], [2.027, 1.228, 17.497], [8.084, 8.205, 17.276], [6.163, 0.327, 19.334], [8.025, 10.009, 19.832], [2.809, 3.039, 21.624], [4.556, 2.718, 23.443], [4.568, 8.253, 18.019], [8.054, 0.28, 23.393], [9.797, 0.32, 21.434], [6.309, 4.477, 17.743], [9.782, 7.198, 16.852], [1.061, 2.718, 23.442], [2.804, 0.315, 21.432], [2.997, 5.511, 19.128], [6.27, 9.557, 17.766], [4.692, 4.415, 19.84], [5.503, 5.556, 16.098], [9.547, 1.916, 18.145], [4.623, 6.87, 19.543], [6.79, 1.971, 18.414], [1.059, 9.406, 21.916], [9.807, 8.294, 21.629], [6.304, 0.319, 21.433], [1.055, 0.277, 23.386], [4.558, 4.157, 21.916], [2.805, 5.565, 21.432], [4.599, 3.72, 15.621], [1.152, 6.747, 18.888], [6.309, 6.819, 23.018], [6.303, 5.568, 21.431], [6.414, 5.821, 19.335], [0.909, 9.532, 19.702], [8.206, 6.946, 19.152], [4.559, 0.276, 23.388], [9.842, 4.438, 17.799], [6.31, 8.292, 21.63], [1.047, 1.617, 19.758], [9.796, 5.569, 21.432], [8.114, 3.283, 17.692], [9.838, 0.342, 19.361], [9.808, 3.043, 21.629], [2.809, 1.57, 23.016], [0.802, 8.394, 17.764], [4.558, 5.526, 23.387], [4.516, 6.266, 14.517], [8.063, 4.39, 19.722], [1.037, 4.386, 19.781], [5.009, 3.106, 18.483], [10.611, 7.27, 14.995], [7.592, 8.703, 15.484], [2.192, 1.854, 13.705], [4.199, 2.624, 13.083], [4.292, 8.817, 16.002], [3.046, 8.154, 13.22], [3.323, 1.2, 15.129], [2.715, 10.148, 16.11], [3.743, 4.523, 13.91], [1.119, 3.342, 16.094], [2.997, 7.368, 15.288], [1.407, 8.601, 15.847], [1.569, 5.924, 15.227], [4.904, 7.512, 13.039], [9.845, 4.842, 14.579], [5.197, 3.417, 10.805], [2.992, 2.66, 16.39], [6.462, 0.628, 14.595], [5.957, 9.78, 15.793], [7.562, 9.769, 13.708], [9.625, 9.555, 17.789], [5.138, 1.923, 14.641], [1.77, 4.329, 11.813]]}, "run_times": ["melt and quench of 2 cells with the learned potential PET-MAD, 64 runs (168 atoms): 2,048 to 5,435 s each on 4 vCPUs (AMD EPYC, Intel Xeon).", "r²SCAN relaxation, 128 runs (168 atoms): 111 to 1,016 s each on 16 vCPUs (AMD EPYC, Intel Xeon).", "HSE06 single point, 4 runs (168 atoms): 385 to 671 s each on 16 vCPUs (AMD EPYC, Intel Xeon)."]}